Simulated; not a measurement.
{"property": "how strain changes a hop's barrier", "host": "zinc-blende ZnS", "formula": "ZnS", "defect": "Sc on a site of Zn paired with a vacancy of Zn", "symbol": "Sc_Zn–v_Zn", "method": "Plane-wave PAW DFT, in a supercell of 256 sites with one k-point away from Γ, Gaussian smearing of 0.01 eV and no symmetry, at 0 K and without vibrations, dispersion or spin–orbit coupling. The starts are the lowest form and the highest saddle of the lowest path for long-range travel that a search with elastic bands had found in r²SCAN, without strain and with an older build. That path keeps the vacancy within 5.3 Å of the guest. r²SCAN relaxed the atoms to 0.005 eV/Å without strain, and to 0.01 at each strain of the series. The saddle, to twice those forces, came from a minimum-mode search that tested its curvature and order once but not its ends, and was mostly followed by relaxations across that mode and our own Newton steps along it. HSE06 and PBEsol each moved the atoms again, without strain. Each method has its own lattice and elastic constants, and its cutoff's middle is 450 eV in r²SCAN, 390 eV in HSE06 and 390 eV in PBEsol. Each relaxed cell was searched for lower electronic states. A strained one starts from the unstrained structure and magnetic order, so another form may come lower under strain. Dipoles come from the stress less the perfect supercell's, averaged over the defect's own symmetry. Charged formation energies have Kumagai and Oba's correction, with r²SCAN's static permittivity and its slope in the strain. Their dipoles take the band edge's own slope, in place of the program's estimated offset. A barrier is a plain difference of energies.", "known_error": "This kind missed its check against measurements. The main methods missed five measured migration volumes, all small, by 93% of their mean size on average. Only one was in a host with a gap, germanium, where r²SCAN has the right sign but over twice the size. No saddle's anisotropy was checked. A migration volume can depend on the supercell's size, mostly in oxides and Ge. In r²SCAN a larger supercell changed 13 of 77 migration volumes by over 10% and 0.5 Å³, with a median of 19% among those. Ten of them were among the 32 in oxides, and two among the five in Ge.", "definitions": "Strain and stress are positive in tension. The conventional cell's a lies along x and its b in the plane of x and y, and tensors are listed as xx, yy, zz, yz, xz and xy. The elastic dipole is minus the formation energy's slope in the strain, with the atoms' chemical potentials fixed. The relaxation volume is that energy's slope in the pressure, where 1 Å³ is 6.24 meV/GPa. It's the crystal's change of volume at a fixed number of sites. An atom's listed neighbours are only its nearest, and may leave out bonds that are over about a tenth longer. So these volumes and the series leave out the new site that a vacancy's atom may take elsewhere, which its formation volume and enthalpy would include. A charged defect's values depend on where its electrons go, and have the Fermi level tied to the valence band's top unless they name the conduction band. Where a strain splits either edge, dipoles and slopes take its mean. The barrier is the saddle's energy over the lowest form's, which needn't lie beside it, and leaves out the defect's formation. The migration dipole is the saddle's less the mean over the lowest form's orientations, and a positive migration volume means that pressure raises the barrier. Under biaxial strain the crystal is a film on the named plane with a free face, and under uniaxial stress a bar along the named direction with free sides, both by linear elasticity. Slopes are for the printed orientation under each equivalent plane or direction. The series takes at each sign the one that lowers the energy most, as if the defect could turn, and does so for the form and the saddle separately, so it gives the easiest copy of this hop, which needn't be enough for long-range travel. The barrier's slopes hold only while a strain splits the lowest form's orientations by less than kT.", "notes": ["Another form lay within 0.15 eV of the lowest, and could fall below it under strain.", "This charge needn't be the stable one at a given Fermi level."], "host_crystal": {"space_group": "F-43m", "a_b_c_Å": {"r²SCAN": [5.39, 5.39, 5.39], "HSE06": [5.425, 5.425, 5.425], "PBEsol": [5.357, 5.357, 5.357]}, "volume_per_atom_Å3": {"r²SCAN": 19.58, "HSE06": 19.96, "PBEsol": 19.21}, "bulk_modulus_GPa": {"r²SCAN": 79, "HSE06": 75, "PBEsol": 79}, "elastic_constants_in_r²SCAN_GPa": {"C11": 107, "C12": 64, "C44": 50}, "band_gap_eV": {"r²SCAN": 2.71, "HSE06": 3.28, "PBEsol": 2.09}, "gap_under_pressure_meV_per_GPa": {"r²SCAN": 58.5, "HSE06": 63.2, "PBEsol": 54.6}}, "lowest_form": {"charge": -1, "net_spin_μB": 0, "structure_in_r²SCAN": {"point_group_within_0.04_Å": "mm2", "in_words": "One Sc lies between the sites, with 1 S at 2.34 Å, 4 S at 2.64 Å and 2 Zn at 2.97 Å. A site of Zn, which in the perfect crystal has 4 neighbours at a mean 2.33 Å, is empty, with 4 S at 2.23 to 2.45 Å from its middle. A second has the same distances.", "nearest_atoms_Å": ["Sc 0.00 0.00 0.53", "S 2.63 -2.63 -1.56", "S -2.63 2.63 -1.56", "S -0.06 -2.58 1.12", "S 2.58 0.06 1.12", "S -2.58 -0.06 1.12", "S 0.06 2.58 1.12", "S 0.00 0.00 -1.80", "Zn -1.51 -1.51 2.60", "Zn 1.51 1.51 2.60"]}, "Bader_charges_and_volumes_in_r²SCAN": "Sc +1.86 e and 10.8 Å³; the perfect host's S -0.97 e and 26.1 Å³; the perfect host's Zn +0.97 e and 13.1 Å³", "elastic_dipole_eV": {"r²SCAN": [-4.2, -4.2, -0.4, 0.0, 0.0, 2.1], "HSE06": [-4.2, -4.2, -0.3, 0.0, 0.0, 1.9], "PBEsol": [-5.1, -5.1, -1.7, 0.0, 0.0, 2.0]}, "relaxation_volume_Å3": {"r²SCAN": -6.0, "HSE06": -6.2, "PBEsol": -8.0}, "relaxation_volume_with_the_Fermi_level_at_the_conduction_band_Å3": {"r²SCAN": -15.4, "HSE06": -16.3, "PBEsol": -16.8}}, "saddle": {"charge": -1, "net_spin_μB": 0, "structure_in_r²SCAN": {"point_group_within_0.04_Å": "m", "in_words": "One Sc has 4 S at 2.39 to 2.48 Å, and lies on a site of Zn, which in the perfect crystal has 4 neighbours at a mean 2.33 Å. One Zn lies between the sites, with 1 S at 2.16 Å and 2 S at 2.41 Å. A site of Zn, which in the perfect crystal has 4 neighbours at a mean 2.33 Å, is empty, with 4 S at 2.22 to 2.50 Å from its middle. A second has the same distances. The host's other largest moves are Zn by 0.31 Å.", "nearest_atoms_Å": ["Sc 1.13 -1.97 -1.13", "Zn -0.64 0.35 0.64", "S -0.25 2.44 0.25", "S 2.38 2.11 2.88", "S -2.88 2.11 -2.38", "S -0.27 -0.50 -2.39", "S 2.39 -0.50 0.27", "S -0.34 -0.58 2.84", "S -2.84 -0.58 0.34", "S 2.56 -3.36 -2.56", "S -0.34 -3.33 0.34", "Zn -1.77 -2.06 1.77"]}, "Bader_charges_and_volumes_in_r²SCAN": "Sc +1.81 e and 11.4 Å³; Zn +0.98 e and 13.6 Å³", "elastic_dipole_eV": {"r²SCAN": [0.2, 4.3, 0.2, 0.0, -2.9, 0.0], "HSE06": [0.8, 4.9, 0.8, 0.1, -2.8, -0.1], "PBEsol": [-2.3, 2.2, -2.3, 0.0, -2.8, 0.0]}, "relaxation_volume_Å3": {"r²SCAN": 3.2, "HSE06": 4.7, "PBEsol": -1.7}, "relaxation_volume_with_the_Fermi_level_at_the_conduction_band_Å3": {"r²SCAN": -6.2, "HSE06": -5.4, "PBEsol": -10.4}}, "hop": {"largest_moves_between_its_ends": "Zn by (-2.6, 0.0, -2.6) Å", "barrier_eV": {"r²SCAN": 1.41, "HSE06": 1.32, "PBEsol": 1.42}, "migration_dipole_eV": {"r²SCAN": [3.1, 7.2, 3.1, 0.0, -2.9, 0.0], "HSE06": [3.7, 7.8, 3.7, 0.1, -2.8, -0.1], "PBEsol": [1.6, 6.1, 1.6, 0.0, -2.8, 0.0]}, "migration_volume_Å3": {"r²SCAN": 9.2, "HSE06": 10.9, "PBEsol": 6.4}, "slopes_of_the_barrier": {"meV_per_%_of_biaxial_strain": {"(0 0 1), (1 0 0)": {"r²SCAN": -66, "HSE06": -71, "PBEsol": -58}, "(0 1 0)": {"r²SCAN": 24, "HSE06": 17, "PBEsol": 42}}, "meV_per_%_of_strain_under_uniaxial_stress": {"[1 1 0], [1 -1 0], [0 1 1], [0 1 -1]": {"r²SCAN": -34, "HSE06": -36, "PBEsol": -30}, "[1 0 -1]": {"r²SCAN": -15, "HSE06": -19, "PBEsol": -6}, "[1 0 1]": {"r²SCAN": 40, "HSE06": 36, "PBEsol": 49}}}, "classical_rates_with_an_assumed_prefactor_of_1e13_per_s": {"at_400_°C": {"log10_of_hops_per_s": {"r²SCAN": 2.4, "HSE06": 3.1, "PBEsol": 2.4}, "factor_at_1_GPa_of_pressure": {"r²SCAN": 0.37, "HSE06": 0.31, "PBEsol": 0.5}, "range_of_the_methods_in_decades": 0.7}}}, "agreement_of_the_methods": "Each of the defect's volumes and slopes has 3 methods. Of the 10 that aren't close to zero, they differ on the sign of 1 (the volume of the saddle), and their range is a median 33% of the largest size.", "series_in_r²SCAN": {"hydrostatic_pressure": {"volume_change_%": [-1.5, 0.0, 1.5], "pressure_GPa": [1.22, 0.0, -1.14], "lowest_form": {"mean_distance_from_Sc_to_its_1_nearest_S_Å": [2.329, 2.336, 2.343], "mean_distance_from_an_empty_site_of_Zn_to_its_neighbours_Å": [2.306, 2.329, 2.353]}, "saddle": {"mean_distance_from_Sc_to_its_4_nearest_S_Å": [2.422, 2.43, 2.438], "mean_distance_from_an_empty_site_of_Zn_to_its_neighbours_less_any_that_has_left_its_site_Å": [2.301, 2.337, 2.373]}, "barrier_eV": [1.472, 1.41, 1.337]}, "biaxial_strain_on_(0 0 1)_unless_another_is_named": {"strain_%": [-2.0, -1.0, 0.0, 1.0, 2.0], "stress_GPa": [-2.03, -0.98, 0.0, 0.92, 1.78], "volume_change_per_unit_strain": 0.8, "lowest_form": {"plane": ["(0 0 1)", "(0 0 1)", null, "(0 1 0)", "(0 1 0)"], "mean_distance_from_Sc_to_its_1_nearest_S_Å": [2.334, 2.335, 2.336, 2.341, 2.345], "mean_distance_from_an_empty_site_of_Zn_to_its_neighbours_Å": [2.31, 2.319, 2.329, 2.343, 2.358]}, "saddle": {"plane": ["(0 1 0)", "(0 1 0)", null, "(0 0 1)", "(0 0 1)"], "mean_distance_from_Sc_to_its_4_nearest_S_Å": [2.422, 2.425, 2.43, 2.434, 2.438], "mean_distance_from_an_empty_site_of_Zn_to_its_neighbours_less_any_that_has_left_its_site_Å": [2.29, 2.312, 2.337, 2.354, 2.371]}, "barrier_eV": [1.442, 1.433, 1.41, 1.365, 1.313]}, "uniaxial_stress_along_[1 1 0]_unless_another_is_named": {"strain_%": [-1.0, 0.0, 1.0], "stress_GPa": [-0.99, 0.0, 0.96], "volume_change_per_unit_strain": 0.41, "lowest_form": {"direction": ["[1 -1 0]", null, "[1 0 -1]"], "mean_distance_from_Sc_to_its_1_nearest_S_Å": [2.337, 2.336, 2.338], "mean_distance_from_an_empty_site_of_Zn_to_its_neighbours_Å": [2.322, 2.329, 2.337]}, "saddle": {"direction": ["[1 0 1]", null, "[1 1 0]"], "mean_distance_from_Sc_to_its_4_nearest_S_Å": [2.429, 2.43, 2.433], "mean_distance_from_an_empty_site_of_Zn_to_its_neighbours_less_any_that_has_left_its_site_Å": [2.324, 2.337, 2.345]}, "barrier_eV": [1.416, 1.41, 1.389]}}, "run_times": ["r²SCAN relaxation and search for lower states of the perfect supercell, in the DFT code (256 atoms): 191 s on 32 vCPUs (AMD EPYC).", "r²SCAN relaxation and search for lower states, in the DFT code (255 atoms): 400 s on 32 vCPUs (AMD EPYC 9755).", "r²SCAN relaxations and searches for lower states under strain of the perfect supercell, in the DFT code, 7 runs (256 atoms): 303 to 923 s each on 32 vCPUs (AMD EPYC, AMD EPYC 9755, Intel Xeon).", "r²SCAN relaxations and searches for lower states under strain, in the DFT code (255 atoms): 2,941 s on 32 vCPUs (Intel Xeon Platinum 8488C).", "r²SCAN saddle search and search for lower states, in the DFT code (255 atoms): 1,317 s on 32 vCPUs (AMD EPYC 9755).", "r²SCAN saddle searches and searches for lower states under strain, in the DFT code (255 atoms): 3,028 s on 32 vCPUs (AMD EPYC 9755).", "HSE06 relaxation and search for lower states of the perfect supercell, in the DFT code (256 atoms): 50 s on one H200.", "HSE06 relaxation and search for lower states, in the DFT code (255 atoms): 64 s on one H100.", "HSE06 saddle search and search for lower states, in the DFT code (255 atoms): 75 s on one H100.", "PBEsol relaxation and search for lower states of the perfect supercell, in the DFT code (256 atoms): 278 s on 16 vCPUs (Intel Xeon).", "PBEsol relaxation and search for lower states, in the DFT code (255 atoms): 261 s on 16 vCPUs (Intel Xeon 6975P-C).", "PBEsol saddle search and search for lower states, in the DFT code (255 atoms): 348 s on 16 vCPUs (AMD EPYC 9755)."]}